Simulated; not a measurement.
{"series": "O on P in BP", "what_changes": "the dopant's concentration, and with it the shape of its ordered array", "about": "These values are gathered from the members' own records, and the series may have further members that aren't given here. A pair of members is compared in the methods that have both. The methods disagree on it if two put it in opposite orders, each by more than any stated margin, and it's otherwise too close to tell if one is within that margin. Signs are counted likewise. A percentage is null where the mean size is within the margin. Agreement between methods doesn't show that they're right.", "quantities": [{"quantity": "free electrons for each dopant, with holes negative", "methods_and_checks": ["Plane-wave PAW calculations in VASP 6.6.1 (our patched build) of ordered supercells with the undoped lattice, on r²SCAN's structures (with rVV10 in a layered host), with no spin–orbit coupling. Our own script unfolds their bands onto the host's."], "members": [{"member": "1.56% of the P sites (6.7×10²⁰ cm⁻³)", "note": "It lowers its site's symmetry to the point group 3m. In r²SCAN, TASK and LAK it has a moment. In r²SCAN, TASK and LAK other states lie between the host's edges, so the cell's own gap is narrower.", "r²SCAN": 0.0, "TASK": 0.0, "LAK": 0.0}, {"member": "3.12% of the P sites (1.3×10²¹ cm⁻³)", "note": "It lowers its site's symmetry to the point group 3m. In HSE06, r²SCAN, TASK and LAK it has a moment. In r²SCAN and TASK a band edge isn't well defined. In HSE06 and LAK other states lie between the host's edges, so the cell's own gap is narrower.", "HSE06": 0.0, "r²SCAN": 0.0, "TASK": 0.0, "LAK": 0.0}, {"member": "6.25% of the P sites (2.7×10²¹ cm⁻³)", "note": "It lowers its site's symmetry to the point group 3m. In HSE06, r²SCAN, TASK and LAK it has a moment. In HSE06, r²SCAN, TASK and LAK a band edge isn't well defined.", "HSE06": 0.0, "r²SCAN": 0.0, "TASK": 0.0, "LAK": 0.0}], "agreement": {"margin": 0.15, "all methods": {"on_each_member's_sign": {"agree": 0, "disagree": 0, "too_close_to_tell": 3}, "on_each_pair's_order": {"agree": 0, "disagree": 0, "too_close_to_tell": 3}}, "TASK against r²SCAN": {"on_each_member's_sign": {"agree": 0, "disagree": 0, "too_close_to_tell": 3}, "on_each_pair's_order": {"agree": 0, "disagree": 0, "too_close_to_tell": 3}, "mean_difference": 0.0, "mean_absolute_difference_as_percent_of_the_mean_size": null, "mean_absolute_difference_in_changes_between_members_as_percent_of_their_mean_size": null}, "LAK against r²SCAN": {"on_each_member's_sign": {"agree": 0, "disagree": 0, "too_close_to_tell": 3}, "on_each_pair's_order": {"agree": 0, "disagree": 0, "too_close_to_tell": 3}, "mean_difference": 0.0, "mean_absolute_difference_as_percent_of_the_mean_size": null, "mean_absolute_difference_in_changes_between_members_as_percent_of_their_mean_size": null}, "HSE06 against r²SCAN": {"on_each_member's_sign": {"agree": 0, "disagree": 0, "too_close_to_tell": 2}, "on_each_pair's_order": {"agree": 0, "disagree": 0, "too_close_to_tell": 1}, "mean_difference": 0.0, "mean_absolute_difference_as_percent_of_the_mean_size": null, "mean_absolute_difference_in_changes_between_members_as_percent_of_their_mean_size": null}}}, {"quantity": "the gap between the cell's own filled and empty bands, at the undoped lattice, in eV", "methods_and_checks": ["Plane-wave PAW calculations in VASP 6.6.1 (our patched build) of ordered supercells with the undoped lattice, on r²SCAN's structures (with rVV10 in a layered host), with no spin–orbit coupling. Our own script unfolds their bands onto the host's. It's over the k-points that were run, and counts the dopant's own bands. It's negative where they overlap, and isn't given where the carriers are clearly free or a band is partly filled."], "members": [{"member": "1.56% of the P sites (6.7×10²⁰ cm⁻³)", "note": "It lowers its site's symmetry to the point group 3m. In r²SCAN, TASK and LAK it has a moment. In r²SCAN, TASK and LAK other states lie between the host's edges, so the cell's own gap is narrower.", "r²SCAN": 0.619, "TASK": 0.778, "LAK": 0.808}, {"member": "3.12% of the P sites (1.3×10²¹ cm⁻³)", "note": "It lowers its site's symmetry to the point group 3m. In HSE06, r²SCAN, TASK and LAK it has a moment. In r²SCAN and TASK a band edge isn't well defined. In HSE06 and LAK other states lie between the host's edges, so the cell's own gap is narrower.", "HSE06": 0.95, "r²SCAN": 0.52, "TASK": 0.678, "LAK": 0.715}, {"member": "6.25% of the P sites (2.7×10²¹ cm⁻³)", "note": "It lowers its site's symmetry to the point group 3m. In HSE06, r²SCAN, TASK and LAK it has a moment. In HSE06, r²SCAN, TASK and LAK a band edge isn't well defined.", "HSE06": 0.821, "r²SCAN": 0.413, "TASK": 0.58, "LAK": 0.633}], "agreement": {"margin": 0.01, "all methods": {"on_each_member's_sign": {"agree": 3, "disagree": 0}, "on_each_pair's_order": {"agree": 3, "disagree": 0}}, "TASK against r²SCAN": {"on_each_member's_sign": {"agree": 3, "disagree": 0}, "on_each_pair's_order": {"agree": 3, "disagree": 0}, "mean_difference": 0.161, "mean_absolute_difference_as_percent_of_the_mean_size": 31.2, "mean_absolute_difference_in_changes_between_members_as_percent_of_their_mean_size": 4.4}, "LAK against r²SCAN": {"on_each_member's_sign": {"agree": 3, "disagree": 0}, "on_each_pair's_order": {"agree": 3, "disagree": 0}, "mean_difference": 0.201, "mean_absolute_difference_as_percent_of_the_mean_size": 38.9, "mean_absolute_difference_in_changes_between_members_as_percent_of_their_mean_size": 15.0}, "HSE06 against r²SCAN": {"on_each_member's_sign": {"agree": 2, "disagree": 0}, "on_each_pair's_order": {"agree": 1, "disagree": 0}, "mean_difference": 0.419, "mean_absolute_difference_as_percent_of_the_mean_size": 89.8, "mean_absolute_difference_in_changes_between_members_as_percent_of_their_mean_size": 20.6}}}, {"quantity": "the change in the gap between the host's band edges, at the undoped lattice, in eV", "methods_and_checks": ["Plane-wave PAW calculations in VASP 6.6.1 (our patched build) of ordered supercells with the undoped lattice, on r²SCAN's structures (with rVV10 in a layered host), with no spin–orbit coupling. Our own script unfolds their bands onto the host's. None of these functionals has the carriers' dynamical screening, which narrows a real doped crystal's gap, and only the hybrid has part of their exchange. The gap's narrowing by carriers missed our check: for Si in β-Ga₂O₃ and Zn in GaAs, HSE06 gave only about 12% of that inferred from measurements, and the meta-GGAs about 5%. For 11 isovalent dopants in tetrahedral hosts and In₂O₃, HSE06's change of gap, with the lattice free, always had the measured sign, and a median error of 0.02 eV, or 18% (15 to 34% in the meta-GGAs). It missed our check on the differences between one host's dopants. The array's shape matters. For 147 dopants in two shapes of cell, scaled to one concentration, r²SCAN's change of gap differed by a median of 0.012 eV (28% of it), and for one in ten by over 0.04 eV, or more than its own size. The edges are the host's own, at Γ and at 0.82 of the way from Γ to X, and each is the mean of any states that the dopant splits, at one k-point of the cell. Its own states, a split-off one or another valley may lie further into the gap."], "members": [{"member": "1.56% of the P sites (6.7×10²⁰ cm⁻³)", "note": "It lowers its site's symmetry to the point group 3m. In r²SCAN, TASK and LAK it has a moment. In r²SCAN, TASK and LAK other states lie between the host's edges, so the cell's own gap is narrower.", "r²SCAN": 0.039, "TASK": 0.065, "LAK": 0.025}, {"member": "3.12% of the P sites (1.3×10²¹ cm⁻³)", "note": "It lowers its site's symmetry to the point group 3m. In HSE06, r²SCAN, TASK and LAK it has a moment. In r²SCAN and TASK a band edge isn't well defined. In HSE06 and LAK other states lie between the host's edges, so the cell's own gap is narrower.", "HSE06": 0.19, "LAK": 0.176}, {"member": "6.25% of the P sites (2.7×10²¹ cm⁻³)", "note": "It lowers its site's symmetry to the point group 3m. In HSE06, r²SCAN, TASK and LAK it has a moment. In HSE06, r²SCAN, TASK and LAK a band edge isn't well defined."}]}, {"quantity": "the change in the gap once the lattice is free, in eV", "methods_and_checks": ["Plane-wave PAW calculations in VASP 6.6.1 (our patched build) of ordered supercells with the undoped lattice, on r²SCAN's structures (with rVV10 in a layered host), with no spin–orbit coupling. Our own script unfolds their bands onto the host's. None of these functionals has the carriers' dynamical screening, which narrows a real doped crystal's gap, and only the hybrid has part of their exchange. The gap's narrowing by carriers missed our check: for Si in β-Ga₂O₃ and Zn in GaAs, HSE06 gave only about 12% of that inferred from measurements, and the meta-GGAs about 5%. For 11 isovalent dopants in tetrahedral hosts and In₂O₃, HSE06's change of gap, with the lattice free, always had the measured sign, and a median error of 0.02 eV, or 18% (15 to 34% in the meta-GGAs). It missed our check on the differences between one host's dopants. The array's shape matters. For 147 dopants in two shapes of cell, scaled to one concentration, r²SCAN's change of gap differed by a median of 0.012 eV (28% of it), and for one in ten by over 0.04 eV, or more than its own size. The edges are the host's own, at Γ and at 0.82 of the way from Γ to X, and each is the mean of any states that the dopant splits, at one k-point of the cell. Its own states, a split-off one or another valley may lie further into the gap. To that is added the undoped host's change of gap, in r²SCAN, under the strain that would free the doped cell."], "members": [{"member": "1.56% of the P sites (6.7×10²⁰ cm⁻³)", "note": "It lowers its site's symmetry to the point group 3m. In r²SCAN, TASK and LAK it has a moment. In r²SCAN, TASK and LAK other states lie between the host's edges, so the cell's own gap is narrower.", "r²SCAN": 0.033, "TASK": 0.059, "LAK": 0.019}, {"member": "3.12% of the P sites (1.3×10²¹ cm⁻³)", "note": "It lowers its site's symmetry to the point group 3m. In HSE06, r²SCAN, TASK and LAK it has a moment. In r²SCAN and TASK a band edge isn't well defined. In HSE06 and LAK other states lie between the host's edges, so the cell's own gap is narrower.", "HSE06": 0.178, "LAK": 0.164}, {"member": "6.25% of the P sites (2.7×10²¹ cm⁻³)", "note": "It lowers its site's symmetry to the point group 3m. In HSE06, r²SCAN, TASK and LAK it has a moment. In HSE06, r²SCAN, TASK and LAK a band edge isn't well defined."}]}, {"quantity": "the lattice's mean linear strain over the dopants' density, in Å³", "methods_and_checks": ["r²SCAN in VASP 6.6.1 (our patched build): the stress of an ordered supercell, relaxed at the undoped lattice, over the host's stiffness. Against measured lattices, for 17 dopants in Si, Ge, diamond, GaAs, GaSb and two oxides, the median error in the strain over the dopants' density was 0.25 Å³, or 9%, with every sign right, which passed our check. In those oxides, Nb's in SrTiO₃ was 1% too large, and Sn's in In₂O₃ 37% too small. It has no layered host."], "members": [{"member": "1.56% of the P sites (6.7×10²⁰ cm⁻³)", "note": "It lowers its site's symmetry to the point group 3m. In r²SCAN, TASK and LAK it has a moment. In r²SCAN, TASK and LAK other states lie between the host's edges, so the cell's own gap is narrower.", "r²SCAN": -2.13}, {"member": "3.12% of the P sites (1.3×10²¹ cm⁻³)", "note": "It lowers its site's symmetry to the point group 3m. In HSE06, r²SCAN, TASK and LAK it has a moment. In r²SCAN and TASK a band edge isn't well defined. In HSE06 and LAK other states lie between the host's edges, so the cell's own gap is narrower.", "r²SCAN": -2.12}, {"member": "6.25% of the P sites (2.7×10²¹ cm⁻³)", "note": "It lowers its site's symmetry to the point group 3m. In HSE06, r²SCAN, TASK and LAK it has a moment. In HSE06, r²SCAN, TASK and LAK a band edge isn't well defined.", "r²SCAN": -2.18}]}]}